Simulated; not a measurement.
{"formula": "NaSn2VBr8", "space_group": "P2/m", "property": "relaxed structure and formation energy", "method": {"name": "r²SCAN+U+rVV10 (U = 1 eV on V)", "program": "dft", "known_error": "On oxides and halides with a U in our tests, it missed measured formation enthalpies by 0.03 eV per atom and volumes by 2% on average. Its competing phases and elements may have used any of our builds. Put on one zero, their energies agreed within 0.13 meV per atom in nine of ten, but about one magnetic run in fifty ended in another state."}, "notes": ["A learned potential took the relaxation's first steps, and DFT finished it. No distortion of lower symmetry was looked for, except any that an order of spins or orbitals brings, so the crystal may be unstable against one.", "The values with spin–orbit coupling rest on a further run, with no atom moved and the spins started along c. All the others leave it out.", "The hull is built from a list of measured and predicted phases of these elements, in the same method. Most of those were relaxed by a learned potential and then loosely by DFT, which in a few left the potential's cell as it was.", "The energies of the metals with a U, and of O₂, F₂ and Cl₂, each have a shift that is fitted to measured formation enthalpies.", "A label such as Br1 counts that element's sites, in the structure's order.", "Our list of phases has no other structure of this formula, so none was compared.", "Its gap is called direct or indirect in the zone of the magnetic cell, which is twice as large as the crystal's primitive cell and folds its bands.", "In our tests on five chlorides and bromides, the gap in r²SCAN with a U was up to 1.5 eV too narrow.", "r²SCAN+U+rVV10 can choose the wrong magnetic order, or give one to a crystal that really has none."], "caution": "Some of these results are doubtful; see the notes after them.", "values": {"formation_energy_eV_per_atom": -1.008, "energy_above_hull_meV_per_atom": 67, "band_gap_eV": 0.75, "gap_is_direct": false, "least_direct_gap_eV": 0.77, "density_g_per_cm3": 4.3, "volume_Å3_per_atom": 30.56, "magnetic_order": "antiferromagnetic", "kind_of_order_is_decided_in_this_method": true, "net_moment_μB_per_formula_unit": 0.0, "formation_energy_with_spin_orbit_eV_per_atom": -1.0, "band_gap_with_spin_orbit_eV": 0.75, "dimensions_of_bonding": 3, "is_polar": false, "nearest_neighbours_Å": {"V–Br": 2.52, "Sn–Br": 2.83, "Na–Br": 2.84}, "neighbours": {"Na": "6 Br (4 at 2.84 and 2 at 3.07 Å) [NaBr₆ octahedron, angles 78 to 102°]", "Sn": "6 Br (2 at 2.83, 2 at 2.97 and 2 at 3.13 Å) [SnBr₆ octahedron, uneven bonds, angles 83 to 103°]", "V": "6 Br (2 at 2.52 and 4 at 2.58 Å) [VBr₆ octahedron]", "Br1": "2 Sn at 2.83 Å and 1 Na at 3.07 Å", "Br2": "1 V at 2.52 Å and 2 Sn at 3.13 Å", "Br3": "1 V at 2.58 Å, 1 Na at 2.84 Å and 1 Sn at 2.97 Å"}, "shortest_distances_of_other_pairs_Å": {"Sn–Sn": 3.88}, "lowest_mixture_of_other_formulas": [{"formula": "SnBr2", "space_group": "Pnma", "share_of_atoms": 0.375, "formation_energy_eV_per_atom": -0.832, "structure_is_from": "the Materials Project"}, {"formula": "Na2SnBr6", "space_group": "P2_1/c", "share_of_atoms": 0.375, "formation_energy_eV_per_atom": -1.226, "structure_is_by_analogy": true}, {"formula": "VBr2", "space_group": "P-3m1", "share_of_atoms": 0.25, "formation_energy_eV_per_atom": -1.209, "structure_is_from": "the Materials Project"}], "energy_above_that_mixture_meV_per_atom": 67}, "structure": {"cell": {"a": 6.479, "b": 8.123, "c": 6.975, "beta": 92.6}, "sites": [["Na", "1a", 0, 0, 0], ["Sn", "2l", 0.5, 0.2609, 0.5], ["V", "1b", 0, 0.5, 0], ["Br", "2m", 0.266, 0, 0.6475], ["Br", "2n", 0.1938, 0.5, 0.695], ["Br", "4o", 0.2411, 0.2717, 0.1372]], "relaxed_in": "r²SCAN+U+rVV10 (U = 1 eV on V)", "before_relaxation": {"source": "a calculated one from the Alexandria database", "space_group": "P2/m", "cell": {"a": 6.617, "b": 8.405, "c": 6.983, "beta": 92.09}, "sites": [["Na", "1a", 0, 0, 0], ["Sn", "2l", 0.5, 0.2591, 0.5], ["V", "1b", 0, 0.5, 0], ["Br", "2m", 0.2732, 0, 0.6516], ["Br", "2n", 0.2054, 0.5, 0.6977], ["Br", "4o", 0.2296, 0.2785, 0.143]]}}, "notes_on_the_results": {"notes": ["Through its 6 Br, Na shares edges with 2 V, and corners with 8 Sn. Through its 6 Br, Sn shares edges with 2 Sn, and corners with 4 Na and 4 V. Through its 6 Br, V shares edges with 2 Na, and corners with 8 Sn.", "The formation energy is relative to bcc Na, grey Sn, V's fitted energy and solid Br₂.", "Occupations of the d shells' natural orbitals, out of 1 for each spin, with U = 1 eV on V: V, majority 0.99 × 2, 0.34, 0.29, 0.17 and minority 0.24, 0.22, 0.09, 0.07, 0.05.", "The electrons with a U may settle in several states, and this is the lowest that a search found in this cell."]}, "run_times": {"relaxation_and_ground_state": ["The learned potential PET-OMat, first guess at the structure, which DFT may not use (12 atoms): 9 s on 4 vCPUs (Intel Xeon).", "r²SCAN+U+rVV10 single point, 5 runs: from 16 s (12 atoms, 60 k-points, light settings) to 48 s (12 atoms, 36 k-points, spin-polarised) on 4 vCPUs (Intel Xeon), summing to 2.8 min.", "r²SCAN+U+rVV10 single point, 16 runs (spin-polarised): from 7 s (12 atoms, 72 k-points, light settings) to 96 s (24 atoms, 54 k-points) on 16 vCPUs, summing to 7.2 min.", "r²SCAN+U+rVV10 search for the lowest filling of the orbitals, 2 runs (spin-polarised, light settings): 47 s (24 atoms, 5 k-points) and 4.5 min (12 atoms, 8 k-points) on 4 vCPUs (Intel Xeon).", "r²SCAN+U+rVV10 relaxation (12 atoms, 54 k-points, spin-polarised, 7 steps): 31 s on 16 vCPUs (Intel Xeon).", "r²SCAN+U+rVV10 single point with band energies, 3 runs (24 atoms, spin-polarised): from 29 s (16 k-points, bands at 12 k-points) to 3.8 min (54 k-points, bands at 79 k-points) on 16 vCPUs (Intel Xeon), summing to 4.9 min.", "r²SCAN+U+rVV10+SOC single point with band energies (24 atoms, 16 k-points, bands at 12 k-points): 55 s on 16 vCPUs (Intel Xeon).", "Together these used 4.2 vCPU-hours."]}}